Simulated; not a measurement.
{"formula": "CaCr(CO3)2", "space_group": "P-1", "property": "band gap", "method": {"name": "HSE06, without phonons or spin–orbit coupling", "program": "dft", "known_error": "In our tests on 44 magnetic insulators of 3d metals, HSE06 missed the measured gap, mostly an edge of absorption, by 0.7 eV on average, and was usually too wide."}, "notes": ["Whether the gap is direct is judged in the zone of the magnetic cell, which is twice as large as the crystal's primitive cell and folds its bands.", "Excitations within a partly filled d shell can absorb light far below this gap.", "The remaining notes are on the crystal's structure and ground state.", "r²SCAN+U can choose the wrong magnetic order, or give one to a crystal that really has none."], "values": {"band_gap_eV": 3.77, "gap_type": "direct", "least_direct_gap_eV": 3.77, "sizes_of_the_largest_moments_within_atomic_spheres_μB": {"Cr": 3.18}}, "structure": {"cell": {"a": 4.719, "b": 4.952, "c": 5.954, "alpha": 91.68, "beta": 110.49, "gamma": 117.64}, "sites": [["Ca", "1a", 0, 0, 0], ["Cr", "1g", 0, 0.5, 0.5], ["C", "2i", 0.5014, 0.7264, 0.2636], ["O", "2i", 0.2381, 0.4813, 0.2745], ["O", "2i", 0.234, 0.2949, 0.7341], ["O", "2i", 0.4998, 0.0205, 0.757]], "relaxed_in": "r²SCAN+U (U = 1 eV on Cr)", "starting_structure": "a calculated one from the Alexandria database"}, "ground_state": {"method": "r²SCAN+U", "program": "dft", "energy_above_hull_meV_per_atom": 74, "band_gap_eV": 2.03, "magnetic_order": "antiferromagnetic"}, "run_times": {"this_property": ["HSE06 single point with band energies (20 atoms, 36 k-points, bands at 5 k-points, spin-polarised): 46 s on 16 vCPUs (AMD EPYC)."]}}